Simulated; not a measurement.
{"formula": "Y2NbIr4Ga3", "space_group": "P-4m2", "property": "orbital make-up of the electronic states", "method": {"name": "r²SCAN, with Löwdin's projections of the states", "program": "our DFT code", "known_error": "In our tests on 61 crystals, our DFT code and VASP agreed within 0.05 eV on a centre and 1 point on a share nine times in ten, but another choice of orbitals often changes a share by 10 to 60% of itself, and typically moves a centre by 0.1 eV, or by 0.3 for an early metal's d and 0.7 for a metal's p."}, "notes": ["Our DFT code projects the states on free atoms' orbitals, made orthogonal by Löwdin's method, and our own script averages over energy, so counts and shares are approximate.", "A shell's centre is the mean energy of the middle 80% of its filled states, over all its element's atoms, and its marks are the means around their 10% and 90% points. Its count includes its share of the bonds, so a formally empty shell has one too.", "Energies are from the Fermi level, and states are counted down to −12 eV, or −17 for Y 4d, Nb 4d, Ga 4s and Ga 4p. A shell may have gaps between its marks, so its centre is a mean and needn't be a level. Weight in a distant band can pull a mark far out, and the centre too.", "Densities of states are of both spins, and are converged to about 5%, except beside narrow peaks and in dips. Those at the Fermi level are averaged over about 0.1 eV, so beside a steep edge they take in its tail.", "The rest of the states lies in shells that aren't named, such as most elements' outer s, or in no orbital, as between the atoms. Most metals' empty p shells aren't projected on, so their neighbours' counts and shares take in part of that weight.", "The d shell of Y is wide enough to take in part of the neighbours' states, so its weight in the filled states and at the Fermi level can be too high.", "These states are calculated without spin–orbit coupling, which would split Ir 5d."], "structure": {"cell": {"a": 4.162, "c": 10.636}, "sites": [["Y", "2g", 0, 0.5, 0.2769], ["Nb", "1a", 0, 0, 0], ["Ir", "1c", 0.5, 0.5, 0.5], ["Ir", "1d", 0, 0, 0.5], ["Ir", "2g", 0, 0.5, 0.8592], ["Ga", "1b", 0.5, 0.5, 0], ["Ga", "2g", 0, 0.5, 0.6261]], "relaxed_in": "r²SCAN", "starting_structure": "a calculated one from the Alexandria database"}, "values": {"filled_shells": {"Y 4d": {"electrons_per_atom": 1.8, "centre_eV": -2.74, "lower_mark_eV": -6.6, "upper_mark_eV": -0.4}, "Nb 4d": {"electrons_per_atom": 4.1, "centre_eV": -2.96, "lower_mark_eV": -5.1, "upper_mark_eV": -0.5}, "Ir 5d": {"electrons_per_atom": 8.0, "centre_eV": -2.89, "lower_mark_eV": -4.7, "upper_mark_eV": -1.2}, "Ga 4s": {"electrons_per_atom": 1.1, "centre_eV": -7.36, "lower_mark_eV": -8.9, "upper_mark_eV": -2.7}, "Ga 4p": {"electrons_per_atom": 2.3, "centre_eV": -3.39, "lower_mark_eV": -5.7, "upper_mark_eV": -0.6}}, "states_at_the_fermi_level_per_eV_per_atom": 0.62, "mean_states_per_eV_per_atom_in_ranges_from_the_fermi_level": {"−1.5 to 0 eV": 0.62, "−0.3 to 0 eV": 0.55, "0 to 0.3 eV": 0.76, "0 to 1.5 eV": 0.54}, "shares_at_the_fermi_level_percent": {"Ir 5d": 27, "Y 4d": 24, "Nb 4d": 20, "Ga 4p": 18, "Ga 4s": 2, "the rest": 9}, "states_at_the_fermi_level_per_eV_per_atom_of_its_element": {"Y 4d": 0.73, "Nb 4d": 1.23, "Ir 5d": 0.42, "Ga 4s": 0.049, "Ga 4p": 0.38}}, "ground_state": {"method": "r²SCAN", "program": "our DFT code", "energy_above_hull_meV_per_atom": 56, "magnetic_order": "none"}, "notes_on_the_results": {"notes": ["Within 1.5 eV of the Fermi level the density of states, per eV and atom and averaged over about 0.1 eV, is highest (0.90) at the lower end of that range. Within 1.5 eV of the Fermi level it is lowest (0.068) at the upper end of that range."]}, "run_times": {"this_property": ["Our DFT code, r²SCAN single point with density of states (10 atoms, 324 k-points, 1,792-point k-mesh for the density of states): 37 s on 16 vCPUs (AMD EPYC)."]}}